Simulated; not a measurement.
{"material": "BiTeBr (Te–Bi–Br from the bottom) on BiTeBr (Br–Bi–Te from the bottom), parallel", "series": ["One layer on BiTeBr (Br–Bi–Te from the bottom), parallel, on a common lattice: the upper layer changes", "BiTeBr (Te–Bi–Br from the bottom) on one layer, parallel, on a common lattice: the lower layer changes", "Bilayers of one compound, octahedral (T), with a centre of inversion: the compound changes"], "method": "Plane-wave PAW DFT in VASP, with static nuclei and a dipole correction, for a free-standing stack. It's relaxed in r²SCAN+rVV10 at 380 eV and 9×9 k-points, and again in each of rev-vdW-DF2, optB86b-vdW and LDA, on that method's own lattice. The lattice is the lone layer's. HSE06-D3(BJ) gives single points on the r²SCAN+rVV10 structures, at 350 eV and 6×6 k-points. Levels are generalised Kohn–Sham ones, on the mesh and the lines of symmetry, or for HSE06 on its mesh and at the main method's edges and valleys. Spin–orbit coupling is left out unless it's named, and starts with spin were tried in r²SCAN+rVV10. Each layer's type of structure is assumed, and it may never have been made in that form. The whole upper layer is shifted along the cell's long diagonal, and at each shift only its mean place in the plane is held. Each stacking keeps its symmetry, which in the hollows is threefold. Barriers and stresses are read from a Fourier series through those energies and slopes. Real bilayers switch by moving their walls, so the barrier gives no coercive field. The FFT grids are set by hand, so that compared runs share them, and VASP warns wherever one is under its accurate size.", "definitions": "In the eclipsed stacking the facing anions lie over each other, and the hollow ones are a third and two thirds of the cell's long diagonal from it. A stacking's letters are its planes' sites from the bottom, with capitals for the anions and a space between layers. Two layers are parallel if the sites run the same way from the first plane of each to its second. The binding energy is against the layers alone on the same lattice, per area of one interface, and a spacing is between the facing planes of atoms.", "known_errors": ["Against measurements, r²SCAN+rVV10's mean absolute error, as a share of their mean, is 16% for the steps of BN's and four dichalcogenides' parallel stacks of 2 to 6 layers (chiefly Wang et al., arXiv:2108.07659, and Cao et al., arXiv:2407.20303; 14 values, mostly too low; 18% in changes between like cases, with 13 of 16 the right way; mark met); 2.8% for a BN bilayer's steps up to 1.7 GPa (arXiv:2609.30491; 5 values, mostly too high; 13% in changes between like cases, with 10 of 10 the right way; mark met); 6% for the splittings at K between the layers of WSe₂ (2 values; 36% in changes between like cases, with 1 of 1 the right way; mark met); 7% for bilayers' shear modes (10 values, mostly too low; 29% in changes between like cases, with 4 of 4 the right way; mark met); 6% for their breathing modes (7 values, mostly too low; 48% in changes between like cases, with 5 of 5 the right way; mark met); 51% for a shear wall's width in WS₂ (Weston et al., arXiv:1911.12664, who don't define it; 1 value, too high; mark missed); 0.3% for hexagonal layers' lattice constants, against their bulk crystals' (11 values, mostly too high; 2.2% in changes between like cases, with 53 of 53 the right way; mark met); 1.6% for the distances between layers' middles, against their bulk crystals' (13 values, mostly too high; 3.4% in changes between like cases, with 67 of 67 the right way; mark met). The marks are our own, and were set beforehand.", "Barriers and binding energies weren't checked against measurements. In an early sample of these bilayers, the bridge's energy differs from the RPA's by 6% (40 cases, and 30% at worst) in r²SCAN+rVV10, and by 77% (40 cases, mostly above, and 124% at worst) in HSE06-D3(BJ). Neither the RPA nor HSE06-D3(BJ) has its own spacings, on which that energy depends steeply.", "The LDA has no long-range dispersion. Its binding energies in an early sample of bilayers differ from r²SCAN+rVV10's by 34% (144 cases, mostly below, and 50% at worst).", "In an early sample, Quantum ESPRESSO differs from VASP by 7% (47 cases, mostly below, and at worst −9.9 against +1.9 mV) in the step, and 11% (56 cases, mostly below, and 18% at worst) in the bridge's energy. Each such percentage is the sum of the differences' sizes over the sum of the values'. A later case can differ by more than the sample's worst.", "A Janus layer's own step differs between the codes through Quantum ESPRESSO's potentials, which were made for PBE. In one MoSSe layer its step is 11% under VASP's with PseudoDojo's and 5% over with SG15's, while harder potentials move VASP's by under 2%.", "Band edges and gaps weren't checked against measurements. These methods' gaps, HSE06's included, are usually under a free layer's quasiparticle gap.", "That coupling would move an edge on those atoms by tenths of an eV, and usually narrow the gap."], "layers_from_the_bottom": [{"layer": "BiTeBr (Br–Bi–Te from the bottom)", "structure": "octahedral (T)", "r²SCAN+rVV10": {"own_lattice_constant_A": 4.276, "strain_percent": 0.0, "size_of_its_own_step_V": 0.798}}, {"layer": "BiTeBr (Te–Bi–Br from the bottom)", "structure": "octahedral (T)", "r²SCAN+rVV10": {"own_lattice_constant_A": 4.276, "strain_percent": 0.0, "size_of_its_own_step_V": 0.798}}], "symmetry": "The pair has a centre of inversion at every shift, so no stacking has a dipole, and it isn't a sliding ferroelectric.", "lattice_constant_A": {"r²SCAN+rVV10": 4.276, "rev-vdW-DF2": 4.279, "optB86b-vdW": 4.265, "LDA": 4.211}, "binding_energy_in_the_lower_hollow_meV_per_A2": {"r²SCAN+rVV10": 15.1, "LDA": 14.38}, "stackings": {"first hollow": {"sites": "AcB CbA", "spacing_A": {"r²SCAN+rVV10": 3.373, "rev-vdW-DF2": 3.25, "optB86b-vdW": 3.242, "LDA": 3.088}, "upward_force_left_on_the_upper_layer_eV_per_A_per_cell": {"HSE06-D3(BJ)": -0.139}, "shear_mode_of_rigid_layers_per_cm": {"r²SCAN+rVV10": 10.8, "optB86b-vdW": 11.3, "LDA": 11.9}, "breathing_mode_of_rigid_layers_per_cm": {"r²SCAN+rVV10": 22.4, "rev-vdW-DF2": 23.1, "optB86b-vdW": 23.4, "LDA": 26.0}, "gap_eV": {"r²SCAN+rVV10": 1.57, "rev-vdW-DF2": 1.258, "optB86b-vdW": 1.296, "LDA": 1.156, "HSE06": 1.83}, "valence_and_conduction_edges_against_the_vacuum_above_eV": {"r²SCAN+rVV10": [-6.402, -4.832], "rev-vdW-DF2": [-6.323, -5.065], "optB86b-vdW": [-6.27, -4.973], "LDA": [-6.152, -4.996], "HSE06": [-6.628, -4.797]}, "their_places": {"r²SCAN+rVV10": ["Γ, with 50% and 50% on the layers from the bottom", "Γ, with 50% and 50% on the layers from the bottom"], "HSE06": ["Γ, with 50% and 50% on the layers from the bottom", "Γ, with 50% and 50% on the layers from the bottom"]}}, "second hollow": {"sites": "AcB AcB", "energy_over_the_first_hollow_meV_per_cell": {"r²SCAN+rVV10": -11.51, "LDA": -37.2, "HSE06-D3(BJ)": -37.06}, "spacing_A": {"r²SCAN+rVV10": 3.232, "rev-vdW-DF2": 3.04, "optB86b-vdW": 3.043, "LDA": 2.827}, "upward_force_left_on_the_upper_layer_eV_per_A_per_cell": {"HSE06-D3(BJ)": -0.17}, "shear_mode_of_rigid_layers_per_cm": {"r²SCAN+rVV10": 13.7, "optB86b-vdW": 15.9, "LDA": 19.6}, "breathing_mode_of_rigid_layers_per_cm": {"r²SCAN+rVV10": 21.0, "rev-vdW-DF2": 22.1, "optB86b-vdW": 22.2, "LDA": 26.5}, "gap_eV": {"r²SCAN+rVV10": 1.457, "rev-vdW-DF2": 1.112, "optB86b-vdW": 1.154, "LDA": 0.976, "HSE06": 1.712}, "valence_and_conduction_edges_against_the_vacuum_above_eV": {"r²SCAN+rVV10": [-6.309, -4.852], "rev-vdW-DF2": [-6.201, -5.09], "optB86b-vdW": [-6.151, -4.997], "LDA": [-6.007, -5.031], "HSE06": [-6.529, -4.817]}, "their_places": {"r²SCAN+rVV10": ["Γ, with 50% and 50% on the layers from the bottom", "Γ, with 50% and 50% on the layers from the bottom"], "HSE06": ["Γ, with 50% and 50% on the layers from the bottom", "Γ, with 50% and 50% on the layers from the bottom"]}}, "bridge": {"sites": "midway between the hollows", "energy_over_the_first_hollow_meV_per_cell": {"r²SCAN+rVV10": 15.03, "LDA": 12.13, "HSE06-D3(BJ)": 20.93}, "spacing_A": {"r²SCAN+rVV10": 3.452, "LDA": 3.133}, "upward_force_left_on_the_upper_layer_eV_per_A_per_cell": {"HSE06-D3(BJ)": -0.144}}, "eclipsed": {"sites": "AcB BaC", "energy_over_the_first_hollow_meV_per_cell": {"r²SCAN+rVV10": 88.9, "LDA": 91.83, "HSE06-D3(BJ)": 157.14}, "spacing_A": {"r²SCAN+rVV10": 4.095, "rev-vdW-DF2": 3.972, "optB86b-vdW": 3.965, "LDA": 3.85}, "upward_force_left_on_the_upper_layer_eV_per_A_per_cell": {"HSE06-D3(BJ)": -0.101}}}, "sliding_between_the_hollows": {"methods_agree_on_the_lower_hollow": "yes", "barrier_from_the_lower_hollow_meV_per_cell": {"r²SCAN+rVV10": 26.65, "LDA": 50.6}, "barrier_from_the_lower_hollow_meV_per_A2": {"r²SCAN+rVV10": 1.683, "LDA": 3.296}, "barrier_from_the_higher_hollow_meV_per_cell": {"r²SCAN+rVV10": 15.15, "LDA": 13.4}, "largest_shear_stress_out_of_the_lower_hollow_MPa": {"r²SCAN+rVV10": 339.0, "LDA": 651.0}}, "r²SCAN+rVV10_along_the_long_diagonal": {"shift_from_the_eclipsed_stacking_A": [0.0, 1.234, 2.469, 3.086, 3.703, 4.321, 4.938, 6.172], "energy_meV_per_cell": [88.9, 56.47, 0.0, 9.36, 15.03, 3.45, -11.51, 56.27], "spacing_A": [4.095, 3.788, 3.373, 3.437, 3.452, 3.345, 3.232, 3.778]}, "r²SCAN+rVV10_structure_in_the_second_hollow": {"cell_A": [[3.7034, -2.1382, 0.0], [3.7034, 2.1382, 0.0], [0.0, 0.0, 25.0]], "fractional_positions": {"Br": "0.6667 0.6667 0.2919; 0.0000 0.0000 0.7081", "Bi": "0.3333 0.3333 0.3650; 0.3333 0.3333 0.6350", "Te": "0.0000 0.0000 0.4354; 0.6667 0.6667 0.5646"}}, "run_times": ["r²SCAN+rVV10 relaxation in VASP, 6 runs (3 to 6 atoms): 66 to 377 s each on 8 vCPUs (AMD EPYC, Intel Xeon).", "r²SCAN+rVV10 relaxation in VASP, 6 runs (6 atoms): 253 to 411 s each on 16 vCPUs (AMD EPYC, Intel Xeon).", "r²SCAN+rVV10 single point and bands in VASP, 2 runs (6 atoms): 154 to 212 s each on 16 vCPUs (AMD EPYC).", "r²SCAN+rVV10 single points in VASP, 2 runs (6 atoms): 423 to 678 s each on 8 vCPUs (AMD EPYC).", "rev-vdW-DF2 relaxation in VASP, 10 runs (3 to 6 atoms): 43 to 415 s each on 8 vCPUs (AMD EPYC).", "rev-vdW-DF2 single point and bands in VASP, 2 runs (6 atoms): 116 to 246 s each on 8 vCPUs (AMD EPYC, Intel Xeon).", "rev-vdW-DF2 single point and bands with spin–orbit coupling in VASP, 2 runs (6 atoms): 405 to 592 s each on 16 vCPUs (AMD EPYC).", "rev-vdW-DF2 single points in VASP, 2 runs (6 atoms): 225 to 281 s each on 8 vCPUs (AMD EPYC, Intel Xeon).", "optB86b-vdW relaxation in VASP, 10 runs (3 to 6 atoms): 50 to 1,105 s each on 8 vCPUs (AMD EPYC).", "optB86b-vdW single point and bands in VASP, 2 runs (6 atoms): 144 to 193 s each on 8 vCPUs (AMD EPYC).", "optB86b-vdW single points in VASP, 2 runs (6 atoms): 247 to 270 s each on 8 vCPUs (AMD EPYC, Intel Xeon).", "LDA relaxation in VASP, 10 runs (3 to 6 atoms): 17 to 598 s each on 8 vCPUs (AMD EPYC, Intel Xeon).", "LDA single point and bands in VASP, 2 runs (6 atoms): 136 to 137 s each on 8 vCPUs (AMD EPYC).", "LDA single points in VASP, 2 runs (6 atoms): 182 to 203 s each on 8 vCPUs (AMD EPYC).", "HSE06-D3(BJ) single point in VASP, 4 runs (6 atoms): 317 to 523 s each on 32 vCPUs (AMD EPYC, Intel Xeon).", "r²SCAN+rVV10 single points with spin in VASP, 2 runs (6 atoms): 395 to 634 s each on 8 vCPUs (AMD EPYC).", "r²SCAN+rVV10 single points of the layers, together and alone, in VASP, 2 runs (6 atoms): 360 to 400 s each on 8 vCPUs (AMD EPYC)."]}